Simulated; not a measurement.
{"formula": "HoN", "space_group": "Fm-3m", "property": "relaxed structure and ground state", "method": {"name": "OFR2", "program": "VASP 6.6.1", "in_general": "The crystal is relaxed with density functional theory in VASP, a plane-wave PAW code, using OFR2, a meta-GGA functional that takes the density's Laplacian in place of the orbitals' kinetic energy, with spin. DFT starts from a learned potential's guess (PET-MAD or PET-OMat) where that lies near the starting structure, and from the starting structure too where the guess goes far. A few collinear magnetic orders are tried wherever a moment survives, and the relaxation keeps the starting symmetry unless such an order lowers it. All this is at 0 K, for perfectly ordered crystals, without zero-point energy, spin–orbit coupling, a Hubbard U or long-range dispersion forces. VASP gives the energies, forces and stresses, and our own optimiser moves the atoms and the cell, with the stress corrected for the finite cutoff. In our tests 14 of 17 magnets with up to four atoms gave a result, for 4 to 38 core-hours each, and most larger ones hadn't after three hours on 16 CPUs. Its stress missed its energy's slope by enough to move the volumes of elemental H, Mn and Fe by 4 to 5%, and its forces on Zr were noisy by up to 0.08 eV/Å. Two elements that it doesn't take here converged in it to energies that seem too low by over 0.1 eV per atom, and a compound could do the same.", "caveats": ["Holding 4f in the core can leave false steps in formation energy against La and Lu, which keep it in the valence. We haven't measured them in OFR2. A frozen 4f shell overstates the lanthanides' contraction. In our r²SCAN tests against measured cells, insulators' volumes were typically 2% too large with Pr or Nd and 1 to 2% too small with Dy to Tm, against 0.5% too large with Y, La or Lu.", "In our tests this functional took one or more elements, which it isn't run on, to energies that seem too low by over 0.1 eV per atom. A compound could do the same.", "Our PAW files hold the 4f electrons of Ho in the core, as those of a trivalent ion, so its 4f moments and levels are left out unless a method treats that shell by name."]}, "notes": ["Ho is calculated as trivalent, with its 4f electrons held in the core, so their moment and levels are left out.", "Holding 4f in the core can leave false steps in formation energy against La and Lu, which keep it in the valence. We haven't measured them in OFR2. A frozen 4f shell overstates the lanthanides' contraction. In our r²SCAN tests against measured cells, insulators' volumes were typically 2% too large with Pr or Nd and 1 to 2% too small with Dy to Tm, against 0.5% too large with Y, La or Lu."], "structure": {"cell": {"a": 4.832}, "sites": [["Ho", "4a", 0, 0, 0], ["N", "4b", 0.5, 0.5, 0.5]], "relaxed_in": "OFR2", "starting_structure": "a measured one from the Crystallography Open Database", "before_relaxation": {"space_group": "Fm-3m", "cell": {"a": 4.87}, "sites": [["Ho", "4a", 0, 0, 0], ["N", "4b", 0.5, 0.5, 0.5]]}}, "values": {"volume_Å3_per_atom": 14.1, "density_g_per_cm3": 10.54, "formation_energy_eV_per_atom": -1.965, "band_gap_eV": 0.11, "least_direct_gap_eV": 0.49, "magnetic_order_without_4f_moments": "none"}, "measured": ["Measured at an unlisted temperature: a = 4.870 Å (Child et al., Physical Review 131, 922, 1963; COD 1537714). The relaxed volume is 2.3% smaller."], "notes_on_the_results": {"notes": ["Relaxed HoN: space group Fm-3m, 2 atoms in the primitive cell, 14.10 Å³ per atom, 10.54 g/cm³", "Neighbours: Ho has 6 N at 2.42 Å and 12 Ho at 3.42 Å [HoN₆ octahedron]. N has 6 Ho at 2.42 Å.", "Formation energy: −1.965 eV per atom, from hcp Ho (space group P6_3/mmc) and N₂ molecules.", "Magnetism: no moments survive from a start with parallel spins. Ho's 4f moment is left out, since its 4f electrons are held in the core.", "Band gap (OFR2): 0.11 eV, indirect, from Γ to X. The least direct gap is 0.49 eV, at X."]}, "run_times": {"this_calculation": ["VASP, OFR2 single point, 3 runs (2 atoms): from 18 s (6×6×6 k-mesh, spin-polarised, light settings) to 24 s (9×9×9 k-mesh) on 4 vCPUs, summing to 60 s.", "The learned potential PET-OMat, finite-difference Hessian to precondition DFT's relaxation (2 atoms): 7 s on 4 vCPUs (AMD EPYC).", "VASP, OFR2 relaxation (2 atoms, 12×12×12 k-mesh, 3 steps): 55 s on 4 vCPUs (AMD EPYC).", "VASP, OFR2 single point with band energies (2 atoms, 9×9×9 k-mesh, bands at 151 k-points): 54 s on 4 vCPUs (AMD EPYC).", "Together these used 12 vCPU-minutes."]}}